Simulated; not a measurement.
{"formula": "K4Sr2TiP4", "space_group": "Cc", "property": "electric field gradients and quadrupole couplings", "method": {"name": "r²SCAN+rVV10", "program": "dft", "known_error": "In our tests on 74 crystals, 83 quadrupole couplings of various elements lay typically 10% from the measured ones, and within 25% four times in five, though small ones can be far off."}, "notes": ["The gradients are for atoms at rest. Vzz is the tensor's principal value of largest size. A coupling is the size of eQVzz/h, for the isotope's tabulated quadrupole moment Q (Stone, IAEA, INDC(NDS)-0833, 2021). A site's number counts its element's sites in the structure's order.", "The remaining notes are on the crystal's structure and ground state.", "The gap in r²SCAN+rVV10 is typically 20 to 30% too narrow, by our tests."], "caution": "Some of these results are doubtful; see the notes after them.", "values": {"sites": {"K1": {"Vzz_1e21_V_per_m2": -2.21, "asymmetry": 0.99, "isotope": "39K", "quadrupole_coupling_size_MHz": 3.23, "highest_NQR_line_MHz": 1.86}, "K2": {"Vzz_1e21_V_per_m2": -2.5, "asymmetry": 0.62, "isotope": "39K", "quadrupole_coupling_size_MHz": 3.65, "highest_NQR_line_MHz": 1.93}, "K3": {"Vzz_1e21_V_per_m2": -2.69, "asymmetry": 0.94, "isotope": "39K", "quadrupole_coupling_size_MHz": 3.92, "highest_NQR_line_MHz": 2.23}, "K4": {"Vzz_1e21_V_per_m2": 2.38, "asymmetry": 0.78, "isotope": "39K", "quadrupole_coupling_size_MHz": 3.48, "highest_NQR_line_MHz": 1.91}, "Sr1": {"Vzz_1e21_V_per_m2": -6.19, "asymmetry": 0.73, "isotope": "87Sr", "quadrupole_coupling_size_MHz": 45.7, "highest_NQR_line_MHz": 7.28}, "Sr2": {"Vzz_1e21_V_per_m2": -5.2, "asymmetry": 0.18, "isotope": "87Sr", "quadrupole_coupling_size_MHz": 38.3, "highest_NQR_line_MHz": 6.37}, "Ti": {"Vzz_1e21_V_per_m2": -1.03, "asymmetry": 0.21, "Vzz_axis": "at 21° to its shortest bond (to P)", "isotope": "49Ti", "quadrupole_coupling_size_MHz": 6.13, "highest_NQR_line_MHz": 1.31}, "P1": {"Vzz_1e21_V_per_m2": -1.8, "asymmetry": 0.21}, "P2": {"Vzz_1e21_V_per_m2": -1.56, "asymmetry": 0.52}, "P3": {"Vzz_1e21_V_per_m2": -3.07, "asymmetry": 0.34}, "P4": {"Vzz_1e21_V_per_m2": -2.23, "asymmetry": 0.43}}}, "structure": {"cell": {"a": 10.043, "b": 17.221, "c": 7.552, "beta": 93.63}, "sites": [["K", "4a", 0, 0.0698, 0], ["K", "4a", 0.0171, 0.2649, 0.852], ["K", "4a", 0.0995, 0.4277, 0.5712], ["K", "4a", 0.3032, 0.3573, 0.0413], ["Sr", "4a", 0.1041, 0.233, 0.3437], ["Sr", "4a", 0.3084, 0.0267, 0.358], ["Ti", "4a", 0.3056, 0.1649, 0.7456], ["P", "4a", 0.003, 0.4021, 0.1626], ["P", "4a", 0.1158, 0.0972, 0.6112], ["P", "4a", 0.294, 0.157, 0.0649], ["P", "4a", 0.3123, 0.295, 0.6409]], "relaxed_in": "r²SCAN+rVV10", "starting_structure": "a calculated one from the Open Quantum Materials Database"}, "ground_state": {"method": "r²SCAN+rVV10", "program": "dft", "energy_above_hull_meV_per_atom": 0, "magnetic_order": "none"}, "notes_on_the_results": {"notes": ["Where the asymmetry is near 1, Vzz's sign and axis say little."]}, "run_times": {"this_property": ["r²SCAN+rVV10 single point with electric field gradients (22 atoms, 72 k-points): 19 s on 16 vCPUs (AMD EPYC)."]}}